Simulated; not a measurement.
{"formula": "NiCuSi", "space_group": "P6_3/mmc", "property": "orbital make-up of the electronic states", "method": {"name": "r²SCAN, with Löwdin's projections of the states", "program": "our DFT code", "known_error": "In our tests on 61 crystals, our DFT code and VASP agreed within 0.05 eV on a centre and 1 point on a share nine times in ten, but another choice of orbitals often changes a share by 10 to 60% of itself, and typically moves a centre by 0.1 eV, or by 0.3 for an early metal's d and 0.7 for a metal's p."}, "notes": ["Our DFT code projects the states on free atoms' orbitals, made orthogonal by Löwdin's method, and our own script averages over energy, so counts and shares are approximate.", "A shell's centre is the mean energy of the middle 80% of its filled states, over all its element's atoms, and its marks are the means around their 10% and 90% points. Its count includes its share of the bonds, so a formally empty shell has one too.", "Energies are from the Fermi level, and states are counted down to −12 eV, or −17 for Si 3p. A shell may have gaps between its marks, so its centre is a mean and needn't be a level. Weight in a distant band can pull a mark far out, and the centre too.", "Densities of states are of both spins, and are converged to about 5%, except beside narrow peaks and in dips. Those at the Fermi level are averaged over about 0.1 eV, so beside a steep edge they take in its tail.", "The rest of the states lies in shells that aren't named, such as most elements' outer s, or in no orbital, as between the atoms. Most metals' empty p shells aren't projected on, so their neighbours' counts and shares take in part of that weight."], "values": {"filled_shells": {"Ni 3d": {"electrons_per_atom": 9.0, "centre_eV": -2.77, "lower_mark_eV": -5.0, "upper_mark_eV": -1.4}, "Cu 3d": {"electrons_per_atom": 9.7, "centre_eV": -3.98, "lower_mark_eV": -5.6, "upper_mark_eV": -2.5}, "Si 3p": {"electrons_per_atom": 3.2, "centre_eV": -5.07, "lower_mark_eV": -8.4, "upper_mark_eV": -1.3}}, "states_at_the_fermi_level_per_eV_per_atom": 0.23, "mean_states_per_eV_per_atom_in_ranges_from_the_fermi_level": {"−1.5 to 0 eV": 0.41, "−0.3 to 0 eV": 0.24, "0 to 0.3 eV": 0.23, "0 to 1.5 eV": 0.26}, "shares_at_the_fermi_level_percent": {"Ni 3d": 35, "Si 3p": 34, "Cu 3d": 11, "the rest": 20}, "states_at_the_fermi_level_per_eV_per_atom_of_its_element": {"Ni 3d": 0.24, "Cu 3d": 0.075, "Si 3p": 0.23}}, "structure": {"cell": {"a": 3.965, "c": 4.931}, "sites": [["Ni", "2c", "1/3", "2/3", 0.25], ["Cu", "2a", 0, 0, 0], ["Si", "2d", "1/3", "2/3", 0.75]], "relaxed_in": "r²SCAN", "starting_structure": "a calculated one from the Alexandria database"}, "ground_state": {"method": "r²SCAN", "program": "our DFT code", "energy_above_hull_meV_per_atom": 51, "magnetic_order": "none"}, "notes_on_the_results": {"notes": ["Within 1.5 eV of the Fermi level the density of states, per eV and atom and averaged over about 0.1 eV, is highest (0.71) at −1.30 eV. Within 1.5 eV of the Fermi level it is lowest (0.22) at +1.25 eV."]}, "run_times": {"this_property": ["Our DFT code, r²SCAN single point with density of states (6 atoms, 700 k-points, 4,693-point k-mesh for the density of states): 20 s on 4 vCPUs (AMD EPYC)."]}}